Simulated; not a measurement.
{"formula": "ScRh3", "space_group": "Pm-3m", "property": "relaxed structure and ground state", "method": {"name": "r²SCAN", "program": "ABINIT 10.8.3", "in_general": "The crystal is relaxed with density functional theory in ABINIT, a plane-wave PAW code, using r²SCAN, a meta-GGA functional, with spin. DFT starts from a learned potential's guess (PET-MAD or PET-OMat) where that lies near the starting structure, and from the starting structure too where the guess goes far. A few collinear magnetic orders are tried wherever a moment survives, and the relaxation keeps the starting symmetry unless such an order lowers it. All this is at 0 K, for perfectly ordered crystals, without zero-point energy, spin–orbit coupling, a Hubbard U or long-range dispersion forces. ABINIT's PAW files are the JTH set, which was made with PBE."}, "values": {"volume_Å3_per_atom": 14.83, "density_g_per_cm3": 9.9, "formation_energy_eV_per_atom": -0.649, "band_gap_eV": 0.0, "magnetic_order": "none"}, "structure": {"cell": {"a": 3.9}, "sites": [["Sc", "1a", 0, 0, 0], ["Rh", "3c", 0, 0.5, 0.5]], "relaxed_in": "r²SCAN", "starting_structure": "a measured one from the Crystallography Open Database", "before_relaxation": {"space_group": "Pm-3m", "cell": {"a": 3.9}, "sites": [["Sc", "1a", 0, 0, 0], ["Rh", "3c", 0, 0.5, 0.5]]}}, "measured": ["Measured at an unlisted temperature: a = 3.900 Å (Dwight et al., Acta Crystallographica 14, 75, 1961; COD 2310176). The relaxed volume is the same."], "notes_on_the_results": {"notes": ["Relaxed ScRh₃: space group Pm-3m, 4 atoms in the primitive cell, 14.83 Å³ per atom, 9.90 g/cm³", "Neighbours: Sc has 12 Rh at 2.76 Å [cuboctahedron]. Rh has 4 Sc at 2.76 Å and 8 Rh at 2.76 Å [cuboctahedron]. The shortest Sc–Sc distance is 3.90 Å.", "Formation energy: −0.649 eV per atom, from hcp Sc (space group P6_3/mmc, ferromagnetic in r²SCAN, unlike the real metal; the moments lower it by about 40 meV per atom) and fcc Rh (space group Fm-3m).", "Magnetism: no moments. No lower state came from starting with parallel spins.", "Band gap (r²SCAN): none, so it is a metal. The density of states at the Fermi level, averaged over about 0.1 eV, is 0.85 per eV per atom."]}, "run_times": {"this_calculation": ["ABINIT, r²SCAN single point, 3 runs (4 atoms, light settings): from 50 s (500 k-points) to 1.7 min (500 k-points, spin-polarised) on 16 vCPUs (AMD EPYC), summing to 3.5 min.", "The learned potential PET-OMat, finite-difference Hessian to precondition DFT's relaxation, 2 runs (4 atoms): 6 to 19 s each on 4 vCPUs (AMD EPYC).", "ABINIT, r²SCAN relaxation, 2 runs (4 atoms, 2 steps): 2.3 min (2,048 k-points) and 2.5 min (500 k-points) on 16 vCPUs (AMD EPYC).", "ABINIT, r²SCAN single point with band energies (4 atoms, 686 k-points, bands at 85 k-points): 92 s on 16 vCPUs (AMD EPYC).", "Together these used 2.6 vCPU-hours."]}}